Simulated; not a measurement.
{"series": "Capture at the (+1/0) level of a vacancy on a group-IV site, in several hosts", "what_changes": "the host", "about": "These values are gathered from the members' own records, and the series may have further members that aren't given here. A pair of members is compared in the methods that have both. The methods disagree on it if two put it in opposite orders, each by more than any stated margin, and it's otherwise too close to tell if one is within that margin. Signs are counted likewise. A percentage is null where the mean size is within the margin. Agreement between methods doesn't show that they're right.", "quantities": [{"quantity": "the level above the valence band, in eV", "methods_and_checks": ["DFT, in supercells of 120 to 224 sites, with the screened hybrid HSE06, r²SCAN with 1/ε∞ of exact exchange (DD-r²SCAN), the middle-range hybrid HISS and plain r²SCAN. Each has its own band edges and its own curves, along the line between the two charges' minima. A small v is a vacancy. HSE06's levels passed their lab check, missing 55 measured ones, mostly in Si, Ge and GaN, by 0.13 eV on average (10% of the gap), while HISS's and r²SCAN's failed it. HSE06's differences within a host missed by 0.14 eV, nearly their own mean size, its only three in oxides were about 0.4 eV too shallow, and no gate oxide or silicon nitride was checked."], "members": [{"member": "v_Si in SiGe, ordered as zinc blende (the real alloy is random)", "note": "Its own record has further notes.", "HSE06": 0.09, "DD-r²SCAN": 0.14, "HISS": 0.43, "r²SCAN": 0.02}, {"member": "v_Si in silicon", "note": "Its own record has further notes.", "HSE06": 0.15, "DD-r²SCAN": 0.24, "HISS": 0.52, "r²SCAN": 0.04}, {"member": "v_C in 3C-SiC", "note": "Its own record has further notes.", "HSE06": 1.82, "DD-r²SCAN": 2.06, "HISS": 2.18, "r²SCAN": 1.53}, {"member": "v_Si in 3C-SiC", "note": "Its own record has further notes. It's outside the gap in r²SCAN. The search for starts, in HSE06 or r²SCAN, met a state well under its own lowest v_Si(+1), at this charge or another, in which the host had rearranged further or another defect had formed. That state wasn't taken as a start.", "HSE06": 0.08, "DD-r²SCAN": 0.08, "HISS": 0.09, "r²SCAN": -0.09}, {"member": "v_C in 4H-SiC", "note": "It lies on the quasi-cubic site of C. Its own record has further notes.", "HSE06": 1.75, "DD-r²SCAN": 1.99, "HISS": 2.11, "r²SCAN": 1.46}, {"member": "v_C in diamond", "note": "Its own record has further notes.", "HSE06": 0.77, "DD-r²SCAN": 0.68, "r²SCAN": 0.38}]}, {"quantity": "the mean of the two charges' relaxation energies, in eV", "methods_and_checks": ["DFT, in supercells of 120 to 224 sites, with the screened hybrid HSE06, r²SCAN with 1/ε∞ of exact exchange (DD-r²SCAN), the middle-range hybrid HISS and plain r²SCAN. Each has its own band edges and its own curves, along the line between the two charges' minima. A small v is a vacancy. These missed their lab check: 20 in HSE06, mostly in GaN, were too large by 0.17 eV on average (53% of their mean), as an offset and not a factor, though changes within a host were good to 28%."], "members": [{"member": "v_Si in SiGe, ordered as zinc blende (the real alloy is random)", "note": "Its own record has further notes. HSE06's, DD-r²SCAN's and r²SCAN's rest on an extended curve.", "HISS": 0.38, "r²SCAN": 0.11}, {"member": "v_Si in silicon", "note": "Its own record has further notes. HSE06's, DD-r²SCAN's, HISS's and r²SCAN's rest on an extended curve.", "HSE06": 0.46, "DD-r²SCAN": 0.42, "HISS": 0.61, "r²SCAN": 0.3}, {"member": "v_C in 3C-SiC", "note": "Its own record has further notes.", "HSE06": 0.67, "HISS": 0.76, "r²SCAN": 0.6}, {"member": "v_Si in 3C-SiC", "note": "Its own record has further notes. DD-r²SCAN's, HISS's and r²SCAN's rest on an extended curve."}, {"member": "v_C in 4H-SiC", "note": "It lies on the quasi-cubic site of C. Its own record has further notes.", "HSE06": 0.69, "DD-r²SCAN": 0.71, "HISS": 0.77, "r²SCAN": 0.65}, {"member": "v_C in diamond", "note": "Its own record has further notes.", "HSE06": 0.11, "DD-r²SCAN": 0.11, "r²SCAN": 0.1}]}, {"quantity": "the classical barrier to capturing an electron, in eV, where the level is in the gap and the curves give one under 2.5", "methods_and_checks": ["DFT, in supercells of 120 to 224 sites, with the screened hybrid HSE06, r²SCAN with 1/ε∞ of exact exchange (DD-r²SCAN), the middle-range hybrid HISS and plain r²SCAN. Each has its own band edges and its own curves, along the line between the two charges' minima. A small v is a vacancy. These missed their lab check: half of 16 in HSE06 were 0.12 to 2.3 eV where the measured activation energy is under 0.09, so a high one doesn't show that the real capture is slow."], "members": [{"member": "v_Si in SiGe, ordered as zinc blende (the real alloy is random)", "note": "Its own record has further notes. HSE06's rests on an extended curve."}, {"member": "v_Si in silicon", "note": "Its own record has further notes. HSE06's, DD-r²SCAN's and HISS's rest on an extended curve.", "HISS": 0.05}, {"member": "v_C in 3C-SiC", "note": "Its own record has further notes.", "HSE06": 0.02, "DD-r²SCAN": 0.01, "HISS": 0.01, "r²SCAN": 0.07}, {"member": "v_Si in 3C-SiC", "note": "Its own record has further notes. HSE06's is over 2.5."}, {"member": "v_C in 4H-SiC", "note": "It lies on the quasi-cubic site of C. Its own record has further notes. HSE06's, DD-r²SCAN's and HISS's rest on an extended curve."}, {"member": "v_C in diamond", "note": "Its own record has further notes. HSE06's is over 2.5."}]}, {"quantity": "the classical barrier to capturing a hole, in eV, where the level is in the gap and the curves give one under 2.5", "methods_and_checks": ["DFT, in supercells of 120 to 224 sites, with the screened hybrid HSE06, r²SCAN with 1/ε∞ of exact exchange (DD-r²SCAN), the middle-range hybrid HISS and plain r²SCAN. Each has its own band edges and its own curves, along the line between the two charges' minima. A small v is a vacancy. These missed their lab check: half of 16 in HSE06 were 0.12 to 2.3 eV where the measured activation energy is under 0.09, so a high one doesn't show that the real capture is slow."], "members": [{"member": "v_Si in SiGe, ordered as zinc blende (the real alloy is random)", "note": "Its own record has further notes. DD-r²SCAN's and HISS's rest on an extended curve.", "HSE06": 0.02, "DD-r²SCAN": 0.0, "HISS": 0.0, "r²SCAN": 0.03}, {"member": "v_Si in silicon", "note": "Its own record has further notes. HSE06's, DD-r²SCAN's, HISS's and r²SCAN's rest on an extended curve.", "HSE06": 0.04, "DD-r²SCAN": 0.01, "HISS": 0.01, "r²SCAN": 0.05}, {"member": "v_C in 3C-SiC", "note": "Its own record has further notes. r²SCAN's rests on an extended curve."}, {"member": "v_Si in 3C-SiC", "note": "Its own record has further notes. DD-r²SCAN's rests on an extended curve.", "HSE06": 0.02, "DD-r²SCAN": 0.01, "HISS": 0.05}, {"member": "v_C in 4H-SiC", "note": "It lies on the quasi-cubic site of C. Its own record has further notes. r²SCAN's rests on an extended curve."}, {"member": "v_C in diamond", "note": "Its own record has further notes."}]}]}